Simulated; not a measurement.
{"formula": "Cu2HgSiSe3S", "space_group": "Cm", "property": "shifts of the vibrations at Γ with pressure", "method": {"name": "harmonic modes at Γ, from force constants by perturbation theory in r²SCAN, in cells with 1% less and more volume, with the shape and atoms relaxed", "program": "The DFT code, with our own scripts for the modes and their slopes", "known_error": "In our tests on 14 insulators without moments, half of 62 measured slopes, all under 10 cm⁻¹ per GPa, were met within 0.4, and nine in ten within 1.1."}, "notes": ["A Grüneisen parameter is −d ln ν/d ln V, and a slope is that times the frequency over the bulk modulus, both at zero pressure and 0 K.", "Under 50 cm⁻¹ neither a Grüneisen parameter nor a slope counts as a value, since a small error in the forces can change them much.", "In our tests, two codes' Grüneisen parameters differed by up to 0.15 for lines above 170 cm⁻¹, and mostly by up to 0.4 for those from 90 to 150, and none under 90 was compared. For a line near 90 cm⁻¹ that pressure softens fast, they were −5.9 and −4.4.", "Polar modes are taken at their transverse frequencies.", "The cell's angles change too, so the axes' changes needn't add up to the volume's.", "The values leave out spin–orbit coupling.", "The remaining notes are on the crystal's structure and ground state.", "r²SCAN puts Cu's and Ag's filled d levels too high, so such a compound's gap is typically 0.6 to 1.1 eV too narrow, and can close."], "values": {"highest_mode_slope_cm-1_per_GPa": 8.0, "highest_mode_gruneisen_parameter": 1.19, "least_gruneisen_parameter_of_modes_from_50_cm-1": 0.6, "modes": [{"frequency_cm-1": 34, "symmetry": "A′", "allowed_in": "Raman and infrared", "gruneisen_parameter": null, "slope_cm-1_per_GPa": null, "kinetic_energy_and_motion": "Hg 53%, Se 23%, Cu 23%"}, {"frequency_cm-1": 40, "symmetry": "A″", "allowed_in": "Raman and infrared", "gruneisen_parameter": null, "slope_cm-1_per_GPa": null, "kinetic_energy_and_motion": "Hg 42%, Cu 31%, Se 22%"}, {"frequency_cm-1": 51, "symmetry": "A′", "allowed_in": "Raman and infrared", "gruneisen_parameter": 0.9, "slope_cm-1_per_GPa": 0.7, "kinetic_energy_and_motion": "Hg 60%, Se 20%"}, {"frequency_cm-1": 68, "symmetry": "A″", "allowed_in": "Raman and infrared", "gruneisen_parameter": 0.6, "slope_cm-1_per_GPa": 0.6, "kinetic_energy_and_motion": "Cu 82%"}, {"frequency_cm-1": 102, "symmetry": "A″", "allowed_in": "Raman and infrared", "gruneisen_parameter": 0.8, "slope_cm-1_per_GPa": 1.2, "kinetic_energy_and_motion": "Cu 66%, Se 28%"}, {"frequency_cm-1": 104, "symmetry": "A′", "allowed_in": "Raman and infrared", "gruneisen_parameter": 1.1, "slope_cm-1_per_GPa": 1.7, "kinetic_energy_and_motion": "Cu 66%, Se 17%"}, {"frequency_cm-1": 130, "symmetry": "A′", "allowed_in": "Raman and infrared", "gruneisen_parameter": 2.7, "slope_cm-1_per_GPa": 5.1, "kinetic_energy_and_motion": "Cu 58%, Se 28%"}, {"frequency_cm-1": 135, "symmetry": "A″", "allowed_in": "Raman and infrared", "gruneisen_parameter": 1.9, "slope_cm-1_per_GPa": 3.8, "kinetic_energy_and_motion": "Se 43%, Cu 34%, Hg 19%"}, {"frequency_cm-1": 140, "symmetry": "A′", "allowed_in": "Raman and infrared", "gruneisen_parameter": 2.3, "slope_cm-1_per_GPa": 4.7, "kinetic_energy_and_motion": "Cu 45%, Se 42%"}, {"frequency_cm-1": 174, "symmetry": "A″", "allowed_in": "Raman and infrared", "gruneisen_parameter": 2.22, "slope_cm-1_per_GPa": 5.6, "kinetic_energy_and_motion": "Se 80%, Cu 16%"}, {"frequency_cm-1": 177, "symmetry": "A′", "allowed_in": "Raman and infrared", "gruneisen_parameter": 1.77, "slope_cm-1_per_GPa": 4.5, "kinetic_energy_and_motion": "Se 80%, Cu 17%"}, {"frequency_cm-1": 180, "symmetry": "A″", "allowed_in": "Raman and infrared", "gruneisen_parameter": 2.01, "slope_cm-1_per_GPa": 5.2, "kinetic_energy_and_motion": "Se 79%, Cu 16%"}, {"frequency_cm-1": 184, "symmetry": "A′", "allowed_in": "Raman and infrared", "gruneisen_parameter": 1.88, "slope_cm-1_per_GPa": 5.0, "kinetic_energy_and_motion": "Se 75%, Cu 19%"}, {"frequency_cm-1": 189, "symmetry": "A″", "allowed_in": "Raman and infrared", "gruneisen_parameter": 2.23, "slope_cm-1_per_GPa": 6.1, "kinetic_energy_and_motion": "Se 77%, Cu 21%"}, {"frequency_cm-1": 196, "symmetry": "A′", "allowed_in": "Raman and infrared", "gruneisen_parameter": 1.54, "slope_cm-1_per_GPa": 4.4, "kinetic_energy_and_motion": "Se 76%"}, {"frequency_cm-1": 245, "symmetry": "A′", "allowed_in": "Raman and infrared", "gruneisen_parameter": 1.61, "slope_cm-1_per_GPa": 5.7, "kinetic_energy_and_motion": "S 77%, Se 16%"}, {"frequency_cm-1": 262, "symmetry": "A′", "allowed_in": "Raman and infrared", "gruneisen_parameter": 1.24, "slope_cm-1_per_GPa": 4.7, "kinetic_energy_and_motion": "S 48%, Se 31%, Si 16%"}, {"frequency_cm-1": 284, "symmetry": "A″", "allowed_in": "Raman and infrared", "gruneisen_parameter": 1.93, "slope_cm-1_per_GPa": 7.9, "kinetic_energy_and_motion": "S 84%; stretches Cu–S"}, {"frequency_cm-1": 374, "symmetry": "A″", "allowed_in": "Raman and infrared", "gruneisen_parameter": 1.19, "slope_cm-1_per_GPa": 6.4, "kinetic_energy_and_motion": "Si 83%, Se 16%"}, {"frequency_cm-1": 394, "symmetry": "A′", "allowed_in": "Raman and infrared", "gruneisen_parameter": 1.1, "slope_cm-1_per_GPa": 6.3, "kinetic_energy_and_motion": "Si 82%"}, {"frequency_cm-1": 463, "symmetry": "A′", "allowed_in": "Raman and infrared", "gruneisen_parameter": 1.19, "slope_cm-1_per_GPa": 8.0, "kinetic_energy_and_motion": "Si 62%, S 36%; stretches Si–S"}], "bulk_modulus_GPa": 69, "percent_change_of_axes_for_1_percent_of_volume": {"a": 0.33, "b": 0.29, "c": 0.35}}, "structure": {"cell": {"a": 8.026, "b": 8.051, "c": 6.669, "beta": 126.51}, "sites": [["Cu", "4b", 0, 0.2351, 0], ["Hg", "2a", 0.501, 0, 0.4883], ["Si", "2a", 1.0006, 0, 0.4774], ["Se", "2a", 0.6435, 0, 0.2122], ["Se", "4b", 0.1289, 0.2204, 0.7511], ["S", "2a", 0.0912, 0, 0.2314]], "relaxed_in": "r²SCAN", "starting_structure": "a calculated one from the Open Quantum Materials Database"}, "ground_state": {"method": "r²SCAN", "program": "dft", "energy_above_hull_meV_per_atom": 11, "magnetic_order": "none"}, "notes_on_the_results": {"notes": ["A separate calculation of its harmonic spectrum, by frozen waves, found no imaginary mode at its own wavevectors."]}, "run_times": {"this_property": ["r²SCAN relaxation in a fixed cell, 7 runs (8 atoms, 245 k-points): from 9 s (1 step) to 30 s (6 steps) on 16 vCPUs (AMD EPYC), summing to 2.4 min.", "r²SCAN DFPT Γ-point phonons with their ground state, 4 runs (8 atoms): from 41 s (245 k-points) to 2.5 min (864 k-points) on 16 vCPUs, summing to 6.2 min.", "Together these used 2.3 vCPU-hours."]}}